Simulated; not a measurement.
{"formula": "LiSr4Mo3O12", "space_group": "Im-3m", "property": "band gap", "method": {"name": "HSE06, without phonons or spin–orbit coupling", "program": "dft", "known_error": "In our one test on a magnet of a 4d or 5d metal HSE06's gap was about 2 eV wider than the measured one, and in 44 magnetic insulators of 3d metals it missed by 0.7 eV on average."}, "notes": ["Whether the gap is direct is left open, since the calculated cell is nearly 4 copies of a smaller one, whose bands it folds together.", "An atomic sphere holds only a third to three quarters of a 4d or 5d ion's spin.", "The remaining notes are on the crystal's structure and ground state.", "The gap in r²SCAN+U may be too narrow, but a U on Mo or W can also open a gap in a crystal that is really a metal.", "r²SCAN+U can choose the wrong magnetic order, or give one to a crystal that really has none.", "A U can give moments to a compound with one d electron that really has none, as it does the metal SrVO₃, and VO₂, whose ions really pair."], "caution": "Some of these results are doubtful; see the notes after them.", "values": {"band_gap_eV": 1.56, "gap_type": null, "least_direct_gap_eV": null, "sizes_of_the_largest_moments_within_atomic_spheres_μB": {"Mo": 0.47}}, "structure": {"cell": {"a": 7.969}, "sites": [["Li", "2a", 0, 0, 0], ["Sr", "8c", 0.25, 0.25, 0.25], ["Mo", "6b", 0, 0.5, 0.5], ["O", "12d", 0.25, 0, 0.5], ["O", "12e", 0.2651, 0, 0]], "relaxed_in": "r²SCAN+U (U = 2.7 eV on Mo)", "starting_structure": "a calculated one from the Alexandria database"}, "ground_state": {"method": "r²SCAN+U", "program": "dft", "energy_above_hull_meV_per_atom": 11, "band_gap_eV": 1.52, "magnetic_order": "ferromagnetic"}, "notes_on_the_results": {"notes": ["HSE06 can hold up moments and open a false gap in a compound of a 4d or 5d metal that is really a metal, as many ruthenates and molybdates are."]}, "run_times": {"this_property": ["HSE06 single point with band energies, 2 runs (20 atoms, 3×3×3 k-mesh, bands at 3 k-points, spin-polarised): 37 to 38 s each on 16 vCPUs (Intel Xeon).", "PBEsol+U single point, 2 runs (20 atoms, 3×3×3 k-mesh, spin-polarised): 4 s each on 4 vCPUs (AMD EPYC).", "PBEsol+U search for the lowest filling of the orbitals (20 atoms, 3×3×3 k-mesh, spin-polarised, light settings): 95 s on 4 vCPUs (Intel Xeon).", "Together these used 27 vCPU-minutes."]}}